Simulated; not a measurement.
{"formula": "In2CrF6", "space_group": "C2/m", "property": "plasma frequency and Fermi velocity", "method": {"name": "r²SCAN+U+rVV10 (U = 1 eV on Cr)", "program": "The DFT code and BoltzTraP2 26.3.1", "known_error": "In our tests on 28 metals, its plasma frequencies missed the measured ones by 13% in the median and were mostly too high, most of all in the magnets Fe and FeSn, at 1.7 and 2.6 times the measured."}, "notes": ["These figures depend on the U, and this method can leave a real Mott insulator metallic.", "These are the figures of the magnetic order that is given, and can change much with that order.", "The remaining notes are on the crystal's structure and ground state.", "r²SCAN+U+rVV10 can choose the wrong magnetic order, or give one to a crystal that really has none."], "caution": "Some of these results are doubtful; see the notes after them.", "values": {"plasma_frequency_eV": null, "rms_fermi_velocity_1e5_m_per_s": null, "resistivity_times_mean_free_path_1e-16_ohm_m2": null}, "structure": {"cell": {"a": 9.13, "b": 5.15, "c": 5.487, "beta": 90.73}, "sites": [["In", "4i", 0.3069, 0, 0.6107], ["Cr", "2a", 0, 0, 0], ["F", "4i", 0.208, 0, 0.9647], ["F", "8j", 0.0166, 0.255, 0.2501]], "relaxed_in": "r²SCAN+U+rVV10 (U = 1 eV on Cr)", "starting_structure": "a calculated one from the Alexandria database"}, "ground_state": {"method": "r²SCAN+U+rVV10", "program": "dft", "energy_above_hull_meV_per_atom": 49, "magnetic_order": "antiferromagnetic"}, "notes_on_the_results": {"notes": ["The sums over the Fermi surface are at 300 K, without spin–orbit coupling. The plasma frequency is Drude's, unscreened. All electrons are taken to have one mean free path λ, which isn't calculated. Correlations that make electrons heavier are left out. The figures below failed a check, so they are only a guide, and aren't given as values.", "The plasma frequency is 4.31 eV along b, 0.75 normal to the bc plane and 0.27 along c, with a root mean square of 2.53. The root-mean-square velocity is 7.83 × 10⁵ m/s. On their own k-mesh, these sums have 0.057 states per eV and atom at the Fermi level.", "The resistivity times λ is 23.0 × 10⁻¹⁶ Ω m² along b, 517 normal to the bc plane and 2800 along c, with a harmonic mean of 65.5. A product of over 999 isn't given as a value, since it is only rough, and the k-mesh's noise can make it far too low.", "These figures aren't settled: between the two densest k-meshes that were used, the lowest, the middle and the highest plasma frequency differ by 0.00, 0.07 and 0.40 eV, and their root mean square by 9%.", "These figures fail our check of the slopes at some points, where the interpolated ones are about 7% too shallow.", "The remaining notes are on the crystal's structure and ground state.", "The crystal comes out as a metal with its U, which suits insulators: a U favours moments, and an order of charges or orbitals that would open a gap can be missed."]}, "run_times": {"this_property": ["r²SCAN+U+rVV10 single point with band energies, 24 runs (18 atoms, 360 k-points, spin-polarised): from 39 s (bands at 141 k-points) to 1.8 min (bands at 747 k-points) on 16 vCPUs, summing to 34 min.", "BoltzTraP2, band interpolation and Boltzmann transport, 4 runs (18 atoms, 4 bands): from 3 s (141 irreducible k-points) to 44 s (3,062 irreducible k-points) on 4 vCPUs (Intel Xeon), summing to 56 s.", "BoltzTraP2, band interpolation and Boltzmann transport (18 atoms, 4 bands, 8,971 irreducible k-points): 2.8 min on 32 vCPUs (Intel Xeon).", "Together these used 11 vCPU-hours."]}}